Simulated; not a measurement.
{"formula": "Bi4Au3O12", "space_group": "Im-3", "property": "Bader charges", "method": {"name": "r²SCAN, with Bader's analysis of the density", "program": "our DFT code", "known_error": "In our tests on over 100 crystals, our DFT code's and VASP's mean charges of an element differed by 0.01 e in the median, and by about 0.3 e at most, in perchlorates, where our DFT code's match a calculation with all the electrons."}, "notes": ["A Bader charge is not an oxidation state: in a salt it's usually smaller, and in an alloy it also counts how the atoms share the space.", "Our own script averages the atoms' charges, and gives any maximum of the density on a bond between two like atoms of a non-metal or metalloid to those atoms.", "Electrons between the atoms, as in an electride, count as an atom's unless the density has a maximum there.", "The values leave out spin–orbit coupling."], "structure": {"cell": {"a": 8.281}, "sites": [["Bi", "8c", 0.25, 0.25, 0.25], ["Au", "6b", 0, 0.5, 0.5], ["O", "24g", 0, 0.1686, 0.3271]], "relaxed_in": "r²SCAN", "starting_structure": "a calculated one from the Alexandria database"}, "values": {"mean_charges_e": {"Bi": 2.19, "Au": 1.21, "O": -1.03}, "mean_basin_volumes_Å3": {"Bi": 16.2, "Au": 16.5, "O": 13.7}}, "ground_state": {"method": "r²SCAN", "program": "our DFT code", "energy_above_hull_meV_per_atom": 23, "magnetic_order": "none"}, "run_times": {"this_property": ["Our DFT code, r²SCAN single point with Bader charges (19 atoms, 7×7×7 k-mesh): 24 s on 4 vCPUs (AMD EPYC)."]}}